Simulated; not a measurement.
{"formula": "MnRh8Pt2", "space_group": "C2/m", "property": "plasma frequency and Fermi velocity", "method": {"name": "r²SCAN", "program": "The DFT code and BoltzTraP2 26.3.1", "known_error": "In our tests on 28 metals, its plasma frequencies missed the measured ones by 13% in the median and were mostly too high, most of all in the magnets Fe and FeSn, at 1.7 and 2.6 times the measured."}, "notes": ["These are the figures of the magnetic order that is given, and can change much with that order.", "The remaining notes are on the crystal's structure and ground state.", "r²SCAN can give a metal moments that are too large, or that the real one lacks, and can choose the wrong order."], "caution": "Some of these results are doubtful; see the notes after them.", "structure": {"cell": {"a": 13.785, "b": 3.83, "c": 6.047, "beta": 105.26}, "sites": [["Mn", "2a", 0, 0, 0], ["Rh", "4i", 0.0882, 0, 0.4517], ["Rh", "4i", 0.1797, 0, 0.9106], ["Rh", "4i", 0.3658, 0, 0.8217], ["Rh", "4i", 0.4565, 0, 0.2714], ["Pt", "4i", 0.2741, 0, 0.3609]], "relaxed_in": "r²SCAN", "starting_structure": "a calculated one from the Alexandria database"}, "values": {"plasma_frequency_eV": null, "rms_fermi_velocity_1e5_m_per_s": null, "resistivity_times_mean_free_path_1e-16_ohm_m2": null}, "ground_state": {"method": "r²SCAN", "program": "dft", "energy_above_hull_meV_per_atom": 65, "magnetic_order": "antiferromagnetic", "kind_of_order_is_decided_in_this_method": false}, "notes_on_the_results": {"notes": ["The sums over the Fermi surface are at 300 K, without spin–orbit coupling, averaged over magnetic domains. The plasma frequency is Drude's, unscreened. All electrons are taken to have one mean free path λ, which isn't calculated. Correlations that make electrons heavier are left out. The figures below failed a check, so they are only a guide, and aren't given as values.", "The plasma frequency is 3.65 eV along b, 3.41 at 19° from the normal to the ab plane and 3.04 at 19° from a, with a root mean square of 3.38. The root-mean-square velocity is 2.20 × 10⁵ m/s. On their own k-mesh, these sums have 1.26 states per eV and atom at the Fermi level.", "The resistivity times λ is 8.94 × 10⁻¹⁶ Ω m² along b, 10.3 at 22° from the normal to the ab plane and 12.6 along [10−1], with a harmonic mean of 10.4.", "These figures fail our check of the slopes at some points, where the interpolated ones are about 7% too shallow.", "The remaining notes are on the crystal's structure and ground state.", "The magnetic order is undecided, since the lowest states are too close to rank with confidence."]}, "run_times": {"this_property": ["r²SCAN single point with band energies, 124 runs (22 atoms, 320 k-points, spin-polarised): from 1.9 min (bands at 245 k-points) to 6.8 min (bands at 252 k-points) on 16 vCPUs, summing to 8.6 h.", "BoltzTraP2, band interpolation and Boltzmann transport, 4 runs (22 atoms, 40 bands): from 6 s (122 irreducible k-points) to 44 s (2,692 irreducible k-points) on 4 vCPUs (AMD EPYC), summing to 65 s.", "BoltzTraP2, band interpolation and Boltzmann transport, 2 runs (22 atoms, 40 bands): 2.5 min (7,821 irreducible k-points) and 13 min (16,382 irreducible k-points) on 32 vCPUs (AMD EPYC).", "Together these used 147 vCPU-hours."]}}